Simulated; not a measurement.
{"formula": "MgAuF5", "space_group": "P-1", "property": "infrared spectrum", "method": {"name": "r²SCAN, from the harmonic vibrations at Γ and the Born charges", "program": "dft", "known_error": "In our tests of r²SCAN on 200 measured infrared and Raman lines of 41 crystals, half of the frequencies were within 1.6% and nine in ten within 7%, soft ones worst, but no intensity was compared with a measurement."}, "notes": ["By symmetry, the optical modes are 6Ag, seen in Raman spectra alone; and 12Au, seen in infrared spectra alone.", "Only a few kinds of bond are examined in naming a mode's motion, so it may also stretch others.", "The lines are at their harmonic, transverse frequencies. Stability away from Γ wasn't calculated. Intensities are areas, averaged over directions and for a mole of the formula as it's written. A relative one has the largest as 100, and is null where symmetry forbids the line. Only the main shares of the kinetic energy are given.", "The values leave out spin–orbit coupling.", "The remaining notes are on the crystal's structure and ground state.", "In our tests on compounds of Rh, Ir, Pd, Pt or Au with oxygen or a halogen, the gap in r²SCAN was typically 30 to 50% narrower than HSE06's, which may itself be too wide."], "caution": "Some of these results are doubtful; see the notes after them.", "values": {"infrared_active_lines": 12, "strongest_line_cm-1": 586, "its_intensity_km_per_mol": 364, "total_intensity_km_per_mol": 1632, "highest_polar_longitudinal_frequency_cm-1": 673, "lines": [{"frequency_cm-1": 125, "symmetry": "Ag", "relative_intensity": null, "raman_active": true, "kinetic_energy": "F 100%"}, {"frequency_cm-1": 136, "symmetry": "Au", "relative_intensity": 5, "raman_active": false, "kinetic_energy": "F 63%, Au 19%, Mg 18%"}, {"frequency_cm-1": 145, "symmetry": "Au", "relative_intensity": 3, "raman_active": false, "kinetic_energy": "F 69%, Mg 18%"}, {"frequency_cm-1": 153, "symmetry": "Ag", "relative_intensity": null, "raman_active": true, "kinetic_energy": "F 100%"}, {"frequency_cm-1": 173, "symmetry": "Au", "relative_intensity": 5, "raman_active": false, "kinetic_energy": "F 69%, Mg 22%"}, {"frequency_cm-1": 220, "symmetry": "Ag", "relative_intensity": null, "raman_active": true, "kinetic_energy": "F 100%"}, {"frequency_cm-1": 225, "symmetry": "Au", "relative_intensity": 5, "raman_active": false, "kinetic_energy": "F 86%"}, {"frequency_cm-1": 232, "symmetry": "Au", "relative_intensity": 7, "raman_active": false, "kinetic_energy": "F 87%"}, {"frequency_cm-1": 255, "symmetry": "Au", "relative_intensity": 38, "raman_active": false, "kinetic_energy": "F 54%, Mg 40%"}, {"frequency_cm-1": 261, "symmetry": "Ag", "relative_intensity": null, "raman_active": true, "kinetic_energy": "F 100%"}, {"frequency_cm-1": 266, "symmetry": "Au", "relative_intensity": 49, "raman_active": false, "kinetic_energy": "F 51%, Mg 45%"}, {"frequency_cm-1": 336, "symmetry": "Au", "relative_intensity": 51, "raman_active": false, "kinetic_energy": "Mg 49%, F 45%", "motion": "stretches Mg–F"}, {"frequency_cm-1": 350, "symmetry": "Au", "relative_intensity": 52, "raman_active": false, "kinetic_energy": "F 54%, Mg 43%", "motion": "stretches Mg–F"}, {"frequency_cm-1": 560, "symmetry": "Ag", "relative_intensity": null, "raman_active": true, "kinetic_energy": "F 100%", "motion": "stretches Au–F"}, {"frequency_cm-1": 586, "symmetry": "Au", "relative_intensity": 100, "raman_active": false, "kinetic_energy": "F 83%", "motion": "stretches Au–F"}, {"frequency_cm-1": 603, "symmetry": "Au", "relative_intensity": 96, "raman_active": false, "kinetic_energy": "F 82%", "motion": "stretches Au–F"}, {"frequency_cm-1": 607, "symmetry": "Ag", "relative_intensity": null, "raman_active": true, "kinetic_energy": "F 100%", "motion": "stretches Au–F"}, {"frequency_cm-1": 615, "symmetry": "Au", "relative_intensity": 38, "raman_active": false, "kinetic_energy": "F 67%, Mg 31%", "motion": "stretches Mg–F"}]}, "structure": {"cell": {"a": 3.807, "b": 4.985, "c": 5.4, "alpha": 91.22, "beta": 97.67, "gamma": 109.53}, "sites": [["Mg", "1a", 0, 0, 0], ["Au", "1g", 0, 0.5, 0.5], ["F", "1d", 0.5, 0, 0], ["F", "2i", 0.14, 0.3629, 0.8157], ["F", "2i", 0.1842, 0.2353, 0.3363]], "relaxed_in": "r²SCAN", "starting_structure": "a calculated one, made by putting other elements into a structure from the Materials Project or the Crystallography Open Database and relaxing it with the learned potential PET-OMat"}, "ground_state": {"method": "r²SCAN", "program": "dft", "energy_above_hull_meV_per_atom": 17, "magnetic_order": "none"}, "notes_on_the_results": {"notes": ["The second strongest line, at 603 cm⁻¹, is 96% as strong as the strongest, so a small error could make them change places.", "The Born charges, as means over directions and each element's atoms, are 2.32 for Mg, 2.28 for Au and −0.92 for F. A line's dipole needn't follow from the mean Born charges, since their principal values run from 1.13 to 2.95 for Au and from −1.74 to −0.39 for F."]}, "run_times": {"this_property": ["r²SCAN DFPT Γ-point phonons, permittivity and Born charges with their ground state (7 atoms, 168 k-points, further k-points of its own for the field's response): 21 s on 16 vCPUs (AMD EPYC)."]}}